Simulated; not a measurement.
{"formula": "Zr3Rh", "space_group": "I-42m", "property": "a calculation that gave no result", "of": {"calculation": "the spins' linear response", "settings": {"transition": "Curie", "functional": "r2SCAN"}}, "method": {"name": "the spins' linear response, for the crystal as relaxed in r²SCAN", "program": "dft"}, "caution": "The crystal's structure or ground state is in some doubt; see the notes after the results.", "structure": {"cell": {"a": 10.721, "c": 5.749}, "sites": [["Zr", "8f", 0.3548, 0, 0], ["Zr", "8i", 0.0959, 0.0959, 0.2366], ["Zr", "8i", 0.2045, 0.2045, 0.7471], ["Rh", "8g", 0.2938, 0, 0.5]], "relaxed_in": "r²SCAN", "starting_structure": "a calculated one from the Materials Project"}, "ground_state": {"method": "r²SCAN", "program": "dft", "energy_above_hull_meV_per_atom": 1, "magnetic_order": "ferromagnetic", "kind_of_order_is_decided_in_this_method": false}, "notes_on_the_results": {"notes": ["The calculation in r²SCAN gave no ordering temperature. In this calculation the moments die, so there is nothing to couple.", "The remaining notes are on the crystal's structure and ground state.", "Learned potentials relaxed some other structures of this formula and put them higher, and DFT didn't calculate them, so one may still be lower.", "The magnetic order is undecided, since the lowest states are too close to rank with confidence. DFT often gives a metal weak moments that the real one lacks, so this one's may not be real."]}, "run_times": {"this_calculation": ["r²SCAN single point (16 atoms, 45 k-points, spin-polarised, light settings): 38 s on 4 vCPUs (Intel Xeon)."]}}